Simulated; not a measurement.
{"reaction": "Zn(acac)2(SMe2) → Zn(acac)2 + Me2S", "what": "Loss of SMe2 from bis(acetylacetonato)(dimethyl sulfide)zinc as a neutral molecule, in the gas", "ligands": {"acac": "acetylacetonato", "SMe2": "dimethyl sulfide"}, "about": "Each species is calculated as one uncharged molecule in vacuum, in its lowest form found, whatever its form in a real solid, liquid or vapour. Molecules are chosen to fill series, and some have never been made.", "series": ["Loss of L from Zn(acac)2L as a neutral molecule, in the gas", "Loss of SMe2 from Zn(SMe2)Z2 as a neutral molecule, in the gas"], "method": {"program": "The DFT code, in Gaussian basis sets, with all electrons and scalar relativity (X2C).", "structures": "Shapes, conformers and spins were searched with the learned potential OrbMol-v2. The lowest few of each spin were then relaxed in PBE0-D3(BJ), which also gave the harmonic vibrations. That used x2c-TZVPPall on C and H, and the energies' basis on other atoms.", "energies": "Single points on those structures, each with a search for lower electronic states, in x2c-TZVPPall (quadruple zeta from K on) with added diffuse functions, and with no counterpoise correction. Open shells are unrestricted, and so is a singlet where that lowers it. Each species has the spin that is lowest in ωB97M-V, which is the main method. ωB97M(2) is a double hybrid.", "CCSD(T)": "On restricted Hartree–Fock orbitals, in x2c-TZVPPall, plus MP2's change on going to x2c-QZVPPall with added diffuse functions. Hf to Hg instead have cc-pwCVTZ-PP and cc-pwCVQZ-PP, with core potentials. The valence is correlated, with any shells just under it, and the rest is frozen. It isn't extrapolated to a complete basis.", "thermal_terms": "An ideal gas at 1 bar, of rigid rotors with PBE0-D3(BJ)'s unscaled harmonic vibrations. The entropy of modes under about 100 cm⁻¹ is damped by Grimme's formula. Only one conformer counts, so entropies and free energies of floppy molecules are rough. All the methods share these terms, and the spin–orbit shift.", "charges_and_bond_orders": "Intrinsic charges and spin populations come from the DFT code's own form of intrinsic atomic orbitals, and bond orders are Wiberg–Mayer indices in similar orbitals.", "spin_orbit_coupling": "Only degenerate radicals' first-order lowering is counted, from their PBE0 orbitals, or for a free atom from the DFT code's built-in PBE atom."}, "check_against_measurements": "This reaction counts as unchecked, as the check had too few cases like it. On 25 measured binding enthalpies of neutral ligands (mostly CO on transition metals, and amines and ethers on group 13), ωB97M-V is off by a mean of 13 kJ/mol (12%), and misses the marks that were set beforehand.", "check_of_the_search": "Of 139 random reactions that were searched again, with 2.5 times the effort and other random starts, 0 of 263 species and 2 of 32 saddles came out over 4 kJ/mol lower. The largest fall in a barrier was 41 kJ/mol (13%). The reaction enthalpies moved by a mean of 0.1 kJ/mol (0.04%). That leaves out 1 whose repeat hadn't ended.", "products_less_reactants": {"enthalpy_at_298_K_kJ_per_mol": {"ωB97M-V": 25.8, "PBE0-D3(BJ)": 24.2, "r²SCAN-D4": 27.9, "ωB97M(2)": 24.7, "CCSD(T)": 28.9}, "agreement": "The 5 values agree on its sign. They span 5 kJ/mol, or 18% of ωB97M-V's.", "its_parts_kJ_per_mol": {"ωB97M-V electronic energy": 31.0, "spin–orbit shift": 0.0, "PBE0-D3(BJ) zero-point energy": -2.9, "heating to 298 K": -2.2}, "PBE0-D3(BJ)_entropy_at_298_K_J_per_mol_K": 142, "ωB97M-V_Gibbs_energy_at_1_bar_kJ_per_mol": {"298 K": -17, "500 K": -48, "700 K": -78}, "D3(BJ)_dispersion's_part_of_PBE0's_value_kJ_per_mol": 24.4}, "the_broken_bond_in_PBE0-D3(BJ)": {"ligand": "SMe2", "distances_Å": {"Zn–S": 2.531}, "bond_order": 0.17, "relaxed_force_constant_N_per_m": 30, "ligand's_intrinsic_charge_e": 0.08, "ligand's_Bader_charge_e": 0.12, "electronic_energy_to_part_the_unrelaxed_fragments_kJ_per_mol": 82, "their_relaxation_afterwards_kJ_per_mol": {"the rest": -51, "the ligand": -1}}, "ceilings_on_the_rate": {"method": "A rough ceiling, as no path was searched: the equilibrium constant, times the rate at which the two products would rejoin if every collision of hard spheres 5 Å across did so, and at most kT/h. A barrier to rejoining, a change of spin or the need to line up makes the real rate lower, perhaps by powers of ten. It's the forward rate alone, in the high-pressure limit, so a small molecule at a reactor's pressure can be far slower, and a surface far faster. The rates aren't checked against measurements, and an error of 10 kJ/mol changes one 8-fold at 300 °C. The methods share their entropies, whose error can be tenfold too, and isn't in the spread.", "200 °C": "In every method it's at the cap that kT/h sets, 10^13.0 per s, so the energies don't limit it.", "300 °C": "In every method it's at the cap that kT/h sets, 10^13.1 per s, so the energies don't limit it.", "400 °C": "In every method it's at the cap that kT/h sets, 10^13.1 per s, so the energies don't limit it."}, "species": [{"species": "Zn(acac)2(SMe2)", "name": "bis(acetylacetonato)(dimethyl sulfide)zinc", "formula": "C12H20O4SZn", "spin": "singlet", "starts_relaxed": {"by the learned potential": 48, "by DFT, until clearly higher": 3}, "in_PBE0-D3(BJ)": {"bonds_to_the_centre": [{"ligand": "acac", "count": 2, "binds": "by 2 of its 2 possible donor atoms", "distances_Å": {"Zn–O": [1.981, 2.028]}, "sum_of_those_bonds'_orders": 0.35, "ligand's_intrinsic_charge_e": -0.8}, {"ligand": "SMe2", "count": 1, "distances_Å": {"Zn–S": 2.531}, "bond_order": 0.17, "relaxed_force_constant_N_per_m": 30, "ligand's_intrinsic_charge_e": 0.08}], "angles_degrees": {"O–Zn–O": [90, 92, 98, 121, 168], "O–Zn–S": [83, 89, 102, 138]}, "centre's_charge_e": {"intrinsic": 1.49, "Bader": 1.36}, "dipole_moment_D": 2.11, "highest_filled_level_eV": -6.25, "orbital_gap_eV": 5.34, "zero_point_energy_kJ_per_mol": 794.2, "entropy_at_298_K_J_per_mol_K": 697, "strongest_harmonic_infrared_bands_[cm⁻¹,km/mol]": [[1445, 200], [1530, 333], [1573, 861], [1657, 1080], [1677, 187]], "atoms_Å": "Zn 0.000 0.000 0.000; C 2.197 -2.640 2.585; C 1.291 -1.526 2.140; O 1.041 -1.485 0.908; C 0.795 -0.638 3.110; C -0.052 0.447 2.866; C -0.485 1.299 4.025; O -0.509 0.799 1.739; H 3.153 -2.542 2.069; H 1.766 -3.595 2.279; H 2.364 -2.645 3.660; H 1.102 -0.803 4.132; H -1.576 1.329 4.060; H -0.144 2.322 3.858; H -0.100 0.941 4.978; C 3.124 1.736 -2.331; C 1.731 1.452 -1.847; O 1.642 0.586 -0.934; C 0.661 2.145 -2.426; C -0.683 1.974 -2.082; C -1.725 2.777 -2.810; O -1.121 1.188 -1.197; H 3.151 2.485 -3.120; H 3.570 0.808 -2.693; H 3.730 2.074 -1.488; H 0.891 2.859 -3.204; H -2.297 3.358 -2.084; H -1.297 3.446 -3.553; H -2.423 2.094 -3.299; C -3.225 -0.591 0.204; S -1.891 -1.636 -0.393; C -1.751 -2.783 0.980; H -2.948 -0.137 1.155; H -4.139 -1.175 0.301; H -3.353 0.196 -0.535; H -2.667 -3.367 1.071; H -0.915 -3.443 0.760; H -1.546 -2.247 1.906"}}, {"species": "Zn(acac)2", "name": "bis(acetylacetonato)zinc", "formula": "C10H14O4Zn", "spin": "singlet", "starts_relaxed": {"by the learned potential": 32, "by DFT, until clearly higher": 1}, "in_PBE0-D3(BJ)": {"bonds_to_the_centre": [{"ligand": "acac", "count": 2, "binds": "by 2 of its 2 possible donor atoms", "distances_Å": {"Zn–O": [1.937, 1.938]}, "sum_of_those_bonds'_orders": 0.42, "ligand's_intrinsic_charge_e": -0.77}], "angles_degrees": {"O–Zn–O": [97, 116]}, "centre's_charge_e": {"intrinsic": 1.53, "Bader": 1.39}, "dipole_moment_D": 0.0, "highest_filled_level_eV": -6.66, "orbital_gap_eV": 5.4, "zero_point_energy_kJ_per_mol": 592.5, "entropy_at_298_K_J_per_mol_K": 556, "strongest_harmonic_infrared_bands_[cm⁻¹,km/mol]": [[1449, 467], [1474, 150], [1509, 410], [1575, 941], [1645, 1249]], "atoms_Å": "Zn 0.000 0.000 0.000; C -3.290 -1.869 1.816; C -2.188 -0.886 1.556; O -1.479 -1.131 0.536; C -2.027 0.196 2.430; C -1.056 1.200 2.333; C -1.033 2.287 3.365; O -0.166 1.290 1.436; H -2.858 -2.865 1.930; H -3.947 -1.903 0.944; H -3.874 -1.622 2.700; H -2.718 0.263 3.258; H -1.147 3.251 2.867; H -1.812 2.171 4.115; H -0.056 2.292 3.852; C 3.704 -1.571 -1.196; C 2.396 -0.840 -1.245; O 1.721 -0.873 -0.173; C 2.026 -0.195 -2.431; C 0.846 0.528 -2.646; C 0.616 1.155 -3.988; O -0.078 0.715 -1.800; H 4.316 -1.150 -0.395; H 3.518 -2.616 -0.940; H 4.250 -1.519 -2.135; H 2.716 -0.262 -3.259; H 0.484 2.231 -3.859; H 1.431 0.969 -4.685; H -0.316 0.767 -4.406"}}, {"species": "Me2S", "name": "dimethyl sulfide", "formula": "C2H6S", "smiles": "CSC", "spin": "singlet"}], "run_times": ["search over shapes, conformers and spins, with the learned potential OrbMol-v2, 3 runs (9 to 38 atoms): 14 to 416 s each on 4 vCPUs (AMD EPYC, Intel Xeon).", "PBE0-D3(BJ) relaxations and vibrations, in the DFT code, 2 runs (29 to 38 atoms): 352 to 921 s each on 16 vCPUs (AMD EPYC).", "single points in four functionals, with PBE0's charges and bond orders, in the DFT code, 2 runs (29 to 38 atoms): 192 to 374 s each on 16 vCPUs (AMD EPYC).", "PBE0-D3(BJ) relaxations and vibrations, in the DFT code (9 atoms): 12 s on 4 vCPUs (AMD EPYC).", "single points in four functionals, with PBE0's charges and bond orders, in the DFT code (9 atoms): 29 s on 4 vCPUs (AMD EPYC).", "CCSD(T) in a triple-zeta basis, and MP2 in a quadruple-zeta one, in the DFT code, 2 runs (29 to 38 atoms): 56 to 197 s each on one H200.", "CCSD(T) in a triple-zeta basis, and MP2 in a quadruple-zeta one, in the DFT code (9 atoms): 10 s on 8 vCPUs (AMD EPYC).", "PBE0-D3(BJ) single points of the two unrelaxed fragments, in the DFT code (29 atoms): 30 s on 16 vCPUs (AMD EPYC)."]}